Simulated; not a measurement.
{"series": "The ions of MCp(PF3), in the gas", "what_changes": "the central atom, M", "about": "These values are gathered from the members' own records, and the series may have further members that aren't given here. A pair of members is compared in the methods that have both. The methods disagree on it if two put it in opposite orders, each by more than any stated margin, and it's otherwise too close to tell if one is within that margin. Signs are counted likewise. A percentage is null where the mean size is within the margin. Agreement between methods doesn't show that they're right.", "quantities": [{"quantity": "the vertical ionisation energy, in eV", "methods_and_checks": ["Single points in PySCF, in a triple-zeta basis with diffuse functions (quadruple zeta for CCSD(T)), on ωB97X-D3(BJ) structures, with a shared spin–orbit shift and, unless the value is vertical, zero-point energy. A member may never have been made. The check that follows covers only the members that are marked as within it. On 24 measured vertical ionisation energies of transition metals' compounds (d⁰ and d¹⁰ halides and oxides, metallocenes and two carbonyls), ωB97M-V is off by a mean of 0.22 eV (2.3%), which passes the limit of 5% that was set beforehand, as do its trends."], "members": [{"member": "CoCp(PF3)", "ωB97M-V": 7.6, "PBE0-D3(BJ)": 7.51, "r²SCAN-D4": 7.59, "B2GP-PLYP-D3(BJ)": 8.14}, {"member": "RhCp(PF3)", "note": "The methods disagree on the spin of RhCp(PF3): the triplet is lower in PBE0-D3(BJ) and r²SCAN-D4, by up to 0.07 eV. The relaxed RhCp(PF3) is taken as the singlet in every method.", "ωB97M-V": 7.13, "PBE0-D3(BJ)": 7.03, "r²SCAN-D4": 6.96, "B2GP-PLYP-D3(BJ)": 7.18}, {"member": "IrCp(PF3)", "note": "The singlet of IrCp(PF3) lies too close to its triplet to be sure of its spin.", "ωB97M-V": 7.22, "PBE0-D3(BJ)": 7.23, "r²SCAN-D4": 7.28, "B2GP-PLYP-D3(BJ)": 7.2}, {"member": "CuCp(PF3)", "ωB97M-V": 8.13, "PBE0-D3(BJ)": 8.08, "r²SCAN-D4": 8.05, "B2GP-PLYP-D3(BJ)": 8.26}], "agreement": {"margin": 0.05, "all methods": {"on_each_member's_sign": {"agree": 4, "disagree": 0}, "on_each_pair's_order": {"agree": 5, "disagree": 0, "too_close_to_tell": 1}}, "PBE0-D3(BJ) against ωB97M-V": {"on_each_member's_sign": {"agree": 4, "disagree": 0}, "on_each_pair's_order": {"agree": 6, "disagree": 0}, "mean_difference": -0.0575, "mean_absolute_difference_as_percent_of_the_mean_size": 0.8, "mean_absolute_difference_in_changes_between_members_as_percent_of_their_mean_size": 10.9}, "r²SCAN-D4 against ωB97M-V": {"on_each_member's_sign": {"agree": 4, "disagree": 0}, "on_each_pair's_order": {"agree": 6, "disagree": 0}, "mean_difference": -0.05, "mean_absolute_difference_as_percent_of_the_mean_size": 1.1, "mean_absolute_difference_in_changes_between_members_as_percent_of_their_mean_size": 22.5}, "B2GP-PLYP-D3(BJ) against ωB97M-V": {"on_each_member's_sign": {"agree": 4, "disagree": 0}, "on_each_pair's_order": {"agree": 5, "disagree": 0, "too_close_to_tell": 1}, "mean_difference": 0.175, "mean_absolute_difference_as_percent_of_the_mean_size": 2.5, "mean_absolute_difference_in_changes_between_members_as_percent_of_their_mean_size": 52.1}}}, {"quantity": "the adiabatic ionisation energy, in eV", "methods_and_checks": ["Single points in PySCF, in a triple-zeta basis with diffuse functions (quadruple zeta for CCSD(T)), on ωB97X-D3(BJ) structures, with a shared spin–orbit shift and, unless the value is vertical, zero-point energy. A member may never have been made. Each ion has the lowest form that any start reached. Other isomers weren't searched for, and may lie lower. The check that follows covers only the members that are marked as within it. On 23 measured adiabatic ionisation energies of transition metals' compounds (small oxides, carbonyls, Cp compounds and three monofluorides), ωB97M-V is off by a mean of 0.22 eV (2.9%), which passes the limit of 5% that was set beforehand, as do its trends."], "members": [{"member": "CoCp(PF3)", "note": "The methods disagree on the spin of CoCp(PF3)⁺: the doublet is lower in r²SCAN-D4, by up to 0.04 eV. The relaxed CoCp(PF3)⁺ is taken as the quartet in every method.", "ωB97M-V": 7.2, "PBE0-D3(BJ)": 7.15, "r²SCAN-D4": 7.4, "B2GP-PLYP-D3(BJ)": 7.75}, {"member": "RhCp(PF3)", "note": "The methods disagree on the spin of RhCp(PF3): the triplet is lower in PBE0-D3(BJ) and r²SCAN-D4, by up to 0.07 eV. The relaxed RhCp(PF3) is taken as the singlet in every method.", "ωB97M-V": 6.79, "PBE0-D3(BJ)": 6.72, "r²SCAN-D4": 6.72, "B2GP-PLYP-D3(BJ)": 6.9}, {"member": "IrCp(PF3)", "note": "The singlet of IrCp(PF3) lies too close to its triplet to be sure of its spin.", "ωB97M-V": 6.88, "PBE0-D3(BJ)": 6.88, "r²SCAN-D4": 6.99, "B2GP-PLYP-D3(BJ)": 6.85}, {"member": "CuCp(PF3)", "ωB97M-V": 7.81, "PBE0-D3(BJ)": 7.79, "r²SCAN-D4": 7.84, "B2GP-PLYP-D3(BJ)": 8.02}], "agreement": {"margin": 0.05, "all methods": {"on_each_member's_sign": {"agree": 4, "disagree": 0}, "on_each_pair's_order": {"agree": 5, "disagree": 0, "too_close_to_tell": 1}}, "PBE0-D3(BJ) against ωB97M-V": {"on_each_member's_sign": {"agree": 4, "disagree": 0}, "on_each_pair's_order": {"agree": 6, "disagree": 0}, "mean_difference": -0.035, "mean_absolute_difference_as_percent_of_the_mean_size": 0.5, "mean_absolute_difference_in_changes_between_members_as_percent_of_their_mean_size": 7.1}, "r²SCAN-D4 against ωB97M-V": {"on_each_member's_sign": {"agree": 4, "disagree": 0}, "on_each_pair's_order": {"agree": 6, "disagree": 0}, "mean_difference": 0.0675, "mean_absolute_difference_as_percent_of_the_mean_size": 1.4, "mean_absolute_difference_in_changes_between_members_as_percent_of_their_mean_size": 26.3}, "B2GP-PLYP-D3(BJ) against ωB97M-V": {"on_each_member's_sign": {"agree": 4, "disagree": 0}, "on_each_pair's_order": {"agree": 5, "disagree": 0, "too_close_to_tell": 1}, "mean_difference": 0.21, "mean_absolute_difference_as_percent_of_the_mean_size": 3.1, "mean_absolute_difference_in_changes_between_members_as_percent_of_their_mean_size": 54.4}}}, {"quantity": "the adiabatic electron affinity, in eV", "methods_and_checks": ["Single points in PySCF, in a triple-zeta basis with diffuse functions (quadruple zeta for CCSD(T)), on ωB97X-D3(BJ) structures, with a shared spin–orbit shift and, unless the value is vertical, zero-point energy. A member may never have been made. Each ion has the lowest form that any start reached. Other isomers weren't searched for, and may lie lower. The check that follows covers only the members that are marked as within it. On 36 measured adiabatic electron affinities of transition metals' compounds (mostly oxides and carbonyls, with only two halides), ωB97M-V is off by a mean of 0.20 eV (9.8%), which passes the limit of 12% that was set beforehand, as do its trends."], "members": [{"member": "CoCp(PF3)", "note": "In the reference determinant of B2GP-PLYP-D3(BJ), CoCp(PF3)⁻ is a mixture of spins (⟨S²⟩ is 1.66, against 0.75 for a pure doublet), which makes B2GP-PLYP-D3(BJ) less sure.", "ωB97M-V": 1.12, "PBE0-D3(BJ)": 1.03, "r²SCAN-D4": 1.25, "B2GP-PLYP-D3(BJ)": 0.69}, {"member": "RhCp(PF3)", "note": "The methods disagree on the spin of RhCp(PF3): the triplet is lower in PBE0-D3(BJ) and r²SCAN-D4, by up to 0.07 eV. The relaxed RhCp(PF3) is taken as the singlet in every method.", "ωB97M-V": 1.76, "PBE0-D3(BJ)": 1.77, "r²SCAN-D4": 1.87, "B2GP-PLYP-D3(BJ)": 1.82}, {"member": "IrCp(PF3)", "note": "The singlet of IrCp(PF3) lies too close to its triplet to be sure of its spin.", "ωB97M-V": 1.76, "PBE0-D3(BJ)": 1.73, "r²SCAN-D4": 1.75, "B2GP-PLYP-D3(BJ)": 1.96}, {"member": "CuCp(PF3)", "ωB97M-V": 0.24, "PBE0-D3(BJ)": 0.33, "r²SCAN-D4": 0.29, "B2GP-PLYP-D3(BJ)": 0.08}], "agreement": {"margin": 0.05, "all methods": {"on_each_member's_sign": {"agree": 4, "disagree": 0}, "on_each_pair's_order": {"agree": 5, "disagree": 1}}, "PBE0-D3(BJ) against ωB97M-V": {"on_each_member's_sign": {"agree": 4, "disagree": 0}, "on_each_pair's_order": {"agree": 5, "disagree": 0, "too_close_to_tell": 1}, "mean_difference": -0.005, "mean_absolute_difference_as_percent_of_the_mean_size": 4.5, "mean_absolute_difference_in_changes_between_members_as_percent_of_their_mean_size": 11.2}, "r²SCAN-D4 against ωB97M-V": {"on_each_member's_sign": {"agree": 4, "disagree": 0}, "on_each_pair's_order": {"agree": 5, "disagree": 0, "too_close_to_tell": 1}, "mean_difference": 0.07, "mean_absolute_difference_as_percent_of_the_mean_size": 6.1, "mean_absolute_difference_in_changes_between_members_as_percent_of_their_mean_size": 9.2}, "B2GP-PLYP-D3(BJ) against ωB97M-V": {"on_each_member's_sign": {"agree": 4, "disagree": 0}, "on_each_pair's_order": {"agree": 5, "disagree": 0, "too_close_to_tell": 1}, "mean_difference": -0.0825, "mean_absolute_difference_as_percent_of_the_mean_size": 17.4, "mean_absolute_difference_in_changes_between_members_as_percent_of_their_mean_size": 40.6}}}, {"quantity": "the peak of the total cross section for ionisation by electrons, in Å²", "methods_and_checks": ["The binary-encounter-Bethe (BEB) model, on PySCF's Hartree–Fock orbitals with its threshold moved to DFT's ionisation energy, or on G₀W₀'s levels from ωB97X-D3(BJ). Both have core potentials beyond Ne. On 1 measured peak cross section of a transition metal's compound, BEB on Hartree–Fock's levels is off by 0.30 Å² (2.0%), but that is too few to judge."], "members": [{"member": "CoCp(PF3)", "BEB on Hartree–Fock's levels": 18.3, "BEB on G₀W₀'s levels": 21.5}, {"member": "RhCp(PF3)", "note": "The methods disagree on the spin of RhCp(PF3): the triplet is lower in PBE0-D3(BJ) and r²SCAN-D4, by up to 0.07 eV. The relaxed RhCp(PF3) is taken as the singlet in every method.", "BEB on Hartree–Fock's levels": 20.9, "BEB on G₀W₀'s levels": 25.1}, {"member": "IrCp(PF3)", "note": "The singlet of IrCp(PF3) lies too close to its triplet to be sure of its spin.", "BEB on Hartree–Fock's levels": 20.8, "BEB on G₀W₀'s levels": 25.0}, {"member": "CuCp(PF3)", "BEB on Hartree–Fock's levels": 17.3, "BEB on G₀W₀'s levels": 20.9}], "agreement": {"BEB on G₀W₀'s levels against BEB on Hartree–Fock's levels": {"on_each_member's_sign": {"agree": 4, "disagree": 0}, "on_each_pair's_order": {"agree": 6, "disagree": 0}, "mean_difference": 3.8, "mean_absolute_difference_as_percent_of_the_mean_size": 19.7, "mean_absolute_difference_in_changes_between_members_as_percent_of_their_mean_size": 27.1}}}, {"quantity": "the mean static electronic polarisability, in Å³", "methods_and_checks": ["ωB97M-V without its VV10 term, in PySCF, with all electrons in x2c-TZVPPall and diffuse functions. The polarisability is the electronic part alone, from the dipole in small static fields. The check that follows covers only the members that are marked as within it. On 16 measured polarisabilities (of hydrides, halides, three metallocenes and OsO4), ωB97M-V is off by a mean of 0.31 Å³ (3.6%), which passes the limit of 6% that was set beforehand, as do its trends."], "members": [{"member": "CoCp(PF3)", "ωB97M-V": 15.6}, {"member": "RhCp(PF3)", "note": "The methods disagree on the spin of RhCp(PF3): the triplet is lower in PBE0-D3(BJ) and r²SCAN-D4, by up to 0.07 eV. The relaxed RhCp(PF3) is taken as the singlet in every method.", "ωB97M-V": 16.8}, {"member": "IrCp(PF3)", "note": "The singlet of IrCp(PF3) lies too close to its triplet to be sure of its spin.", "ωB97M-V": 17.2}, {"member": "CuCp(PF3)", "ωB97M-V": 15.4}]}]}